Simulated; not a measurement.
{"formula": "Sr2MgSb2", "space_group": "Cmc2_1", "property": "point defect", "of": {"defect": "interstitial Sr"}, "method": {"name": "HSE06 supercell at one k-point, with the atoms held where r²SCAN+rVV10 left them after a search in PBEsol, and corrected for its size", "program": "VASP 6.6.1, with our DFT code for the band gap and the permittivities, and pydefect 0.10.1 for the correction"}, "notes": ["Charges from +2 to −4 were calculated, in a supercell of 50 atoms whose images lie 12.2 Å apart. There, at one mean-value k-point, away from Γ, VASP relaxed 17 defect structures with PBEsol, and then, with r²SCAN+rVV10, the best at each charge that the defect held. A relaxation stops, often at its first step in the second functional, once it is predicted to gain under 4 meV more in the first or 8 meV in the second, and that gain is counted. One that runs out of steps may have up to 50 meV left. The size correction (after Kumagai and Oba) uses a static permittivity of 13.9 to 14.4 by axis.", "Only its likeliest places were calculated, so a lower one may have been missed. Only the nearest neighbours are listed, so longer bonds may be left out.", "A shallow level's depth isn't the hybrid's own, since the model takes its mass and permittivity from the study in r²SCAN.", "The remaining notes are on the crystal's structure and ground state.", "Without spin–orbit coupling, a narrow gap in r²SCAN+rVV10 of a compound of Sb, Te, Hg or Tl can be too wide as well as too narrow.", "With spin–orbit coupling a gap in r²SCAN+rVV10 is usually too narrow, so it needn't be nearer the real one than the gap without."], "values": {"host_band_gap_eV": 1.36, "stable_charges": [2, 1, 0], "transition_levels": [{"charges": "+2/+1", "above_valence_band_eV": 1.28, "below_conduction_band_eV": 0.08, "kind": "shallow donor"}, {"charges": "+1/0", "above_valence_band_eV": 1.34, "below_conduction_band_eV": 0.02, "kind": "shallow donor"}]}, "structure": {"cell": {"a": 4.766, "b": 17.834, "c": 7.938}, "sites": [["Sr", "4a", 0, 0.0293, 0], ["Sr", "4a", 0, 0.2027, 0.3264], ["Mg", "4a", 0, 0.4051, 0.1545], ["Sb", "4a", 0, 0.1713, 0.7423], ["Sb", "4a", 0, 0.4364, 0.7891]], "relaxed_in": "r²SCAN+rVV10", "starting_structure": "a calculated one, made by putting other elements into a structure from the Materials Project or the Crystallography Open Database and relaxing it with the learned potential PET-OMat"}, "ground_state": {"method": "r²SCAN+rVV10", "program": "our DFT code", "energy_above_hull_meV_per_atom": 0, "magnetic_order": "none"}, "notes_on_the_results": {"notes": ["VASP then ran HSE06 on three of the defect's structures and on the perfect cell, with the atoms held. Those are the states that were stable in r²SCAN or might become so, and the hybrid hasn't tested any other charge. The valence-band top is the perfect cell's highest level, moved by r²SCAN's step from its k-point to the true top, and the gap of 1.4 eV is HSE06's by our DFT code. These values leave out spin–orbit coupling, which narrows the ground state's gap by 0.16 eV.", "As the Fermi level rises through the gap, the defect's charge goes from +2 to +1, then 0. (+2/+1) is shallow: no deeper state of its electron was found, and a hydrogen-like model with a calculated band mass of 0.31 free-electron masses binds it by roughly 0.084 eV. (+1/0) is shallow: no deeper state of its electron was found, and a hydrogen-like model with a calculated band mass of 0.31 free-electron masses binds it by roughly 0.021 eV. No negative state was found to be stable in the gap.", "Counting from the valence-band top, the study from r²SCAN+rVV10's energies, in the same gap, has (+2/+1) shallow, about 0.084 eV from the conduction-band bottom by a hydrogen-like model; (+1/0) shallow, about 0.021 eV from the conduction-band bottom by a hydrogen-like model.", "At a charge of +2, it has 4 Sb at 3.16 to 3.29 Å, 2 Sr at 3.45 to 3.85 Å and 1 Mg at 3.54 Å, and one Sr atom has moved 1.4 Å away from it."], "on_the_method": {"known_error": "This sort of defect wasn't checked systematically, but donors' levels deeper than 0.1 eV were 0.3 eV from measured ones on average, and anion vacancies' 0.5 eV."}}, "run_times": {"this_property": ["Our DFT code, r²SCAN single point, 2 runs (10 atoms): 13 s (36 k-points) and 25 s (144 k-points) on 4 vCPUs (AMD EPYC).", "Our DFT code, r²SCAN single point with band energies, 3 runs (10 atoms, 36 k-points): from 17 s (bands at 11 k-points) to 43 s (bands at 62 k-points) on 4 vCPUs (AMD EPYC), summing to 80 s.", "Our DFT code, HSE06 single point with band energies (10 atoms, 48 k-points, bands at 2 k-points): 97 s on 16 vCPUs (Intel Xeon).", "Our DFT code, r²SCAN single point with band energies (10 atoms, 72 k-points, bands at 4 k-points): 14 s on 4 vCPUs (Intel Xeon).", "Our DFT code, r²SCAN DFPT Γ-point phonons, permittivity and Born charges with their ground state (10 atoms, 80 k-points, 270-point k-mesh for the density and further k-points of its own for the field's response): 3.3 min on 16 vCPUs (Intel Xeon).", "pydefect, finite-size charge corrections, 22 runs: 2 to 4 s each on 4 vCPUs, summing to 65 s.", "Its runs, timed or not, include those on the perfect crystal, and the semilocal search for the defect's structures."]}}